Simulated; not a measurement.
{"formula": "Mg2CdTeSe2", "space_group": "Cmc2_1", "property": "second-order optical susceptibility", "method": {"name": "r²SCAN perturbation theory to third order, for the electrons at low frequency with the ions held, on the structure from r²SCAN+rVV10", "program": "The DFT code, with our own scripts for the figures over directions", "known_error": "In our tests on 17 crystals with gaps over 1.5 eV in r²SCAN, a main entry was typically 15% from the one measured with infrared light and at worst 3 times it, in NaNO₂, and small entries were far rougher."}, "notes": ["The response has local fields but no excitons, and keeps r²SCAN's own gap, which is about 2.5 eV on its k-mesh, though a mesh can miss the band edges.", "d is half of χ⁽²⁾, in Voigt's notation with x, y and z along a, b and c. Symmetry, and Kleinman's at low frequency, gives the entries that aren't listed, and all change sign in the inverted crystal.", "A powder's d is Kurtz and Perry's root mean square over orientations, which ignores phase matching. The largest d is a size, without its sign.", "The values leave out spin–orbit coupling.", "The remaining notes are on the crystal's structure and ground state.", "The gap in r²SCAN+rVV10 is typically 20 to 30% too narrow, by our tests.", "With spin–orbit coupling a gap in r²SCAN+rVV10 is usually too narrow, so it needn't be nearer the real one than the gap without."], "values": {"powder_d_pm_per_V": 6.28, "largest_d_with_pump_and_harmonic_polarised_alike_pm_per_V": 11.9, "light_polarised_for_that_d": "along c", "d_pm_per_V": {"d33": 11.9, "d31": -5.64, "d32": -5.59}, "refractive_indices_for_light_polarised": {"along a": 2.266, "along b": 2.26, "along c": 2.288}, "miller_ratio_pm_per_V": 0.087}, "structure": {"cell": {"a": 13.077, "b": 7.498, "c": 7.064}, "sites": [["Mg", "8b", 0.1778, 0.156, 0], ["Cd", "4a", 0, 0.3163, 0.4743], ["Te", "4a", 0, 0.3206, 0.8734], ["Se", "8b", 0.1733, 0.1613, 0.3641]], "relaxed_in": "r²SCAN+rVV10", "starting_structure": "a calculated one from the Alexandria database"}, "ground_state": {"method": "r²SCAN+rVV10", "program": "dft", "energy_above_hull_meV_per_atom": 57, "magnetic_order": "none"}, "notes_on_the_results": {"notes": ["Miller's ratio is the powder's d over the cube of the mean linear susceptibility. The run bounds its own numerical error at 0.01 pm/V in an entry of d."]}, "run_times": {"this_property": ["r²SCAN DFPT Raman tensors and χ⁽²⁾ with their ground state (12 atoms, 36 k-points, 150-point k-mesh for the density and further k-points of its own for the field's response): 4.3 min on 16 vCPUs (AMD EPYC)."]}}